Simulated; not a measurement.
{"formula": "BaSn2F6", "space_group": "C2/c", "property": "elastic stiffness", "method": {"name": "r²SCAN, from the stresses under strains of about 1% with the atoms relaxed, at 0 K", "program": "dft", "known_error": "In our tests of r²SCAN on semiconductors and insulators without moments, the bulk modulus was typically 6% from the measured one (167 crystals), and the shear modulus 4%, mostly too high (57)."}, "notes": ["The constants are the independent ones, in Voigt's notation, with x along a and y in the plane of a and b.", "The first three moduli are a polycrystal's, as Hill's means of Reuss's and Voigt's bounds, and they give the sound speeds and the Debye temperature. The hydrostatic bulk modulus is a single crystal's, in the limit of zero pressure. The minimum conductivity is Cahill's estimate of what vibrations alone would carry in the same solid fully disordered, at high temperature, and isn't the crystal's.", "An elastically stable crystal can still have unstable vibrations.", "The values leave out spin–orbit coupling.", "The remaining notes are on the crystal's structure and ground state.", "The gap of a halide in r²SCAN is typically 25 to 35% too narrow, by our tests."], "caution": "Some of these results are doubtful; see the notes after them.", "structure": {"cell": {"a": 11.524, "b": 9.323, "c": 7.519, "beta": 129.46}, "sites": [["Ba", "4e", 0, 0.1535, 0.25], ["Sn", "8f", 0.1652, 0.4007, 0.0291], ["F", "8f", 0.112, 0.0768, 0.6885], ["F", "8f", 0.1938, 0.3906, 0.4365], ["F", "8f", 0.2481, 0.1611, 0.1347]], "relaxed_in": "r²SCAN", "starting_structure": "a calculated one from the Alexandria database"}, "values": {"bulk_modulus_GPa": 28.6, "shear_modulus_GPa": 12.8, "young_modulus_GPa": 33.5, "poisson_ratio": 0.31, "elastically_stable": true, "elastic_constants_GPa": {"C11": 31.2, "C12": 29.9, "C13": 16.7, "C22": 67.9, "C23": 19.7, "C33": 65.6, "C44": 10.6, "C55": 16.0, "C66": 17.2, "C15": 5.8, "C25": -5.8, "C35": 9.9, "C46": 3.1}, "density_g_per_cm3": 5.2, "hydrostatic_bulk_modulus_GPa": 24.3, "bulk_modulus_bounds_GPa": [24.3, 33.0], "shear_modulus_bounds_GPa": [10.3, 15.3], "universal_anisotropy_index": 2.8, "bulk_over_shear_modulus": 2.23, "young_moduli_along_x_y_z_GPa": [13.5, 29.1, 51.0], "linear_compressibilities_along_x_y_z_per_TPa": [36.5, -6.55, 11.3], "longitudinal_sound_speed_km_per_s": 2.96, "transverse_sound_speed_km_per_s": 1.57, "mean_sound_speed_km_per_s": 1.75, "debye_temperature_K": 202, "minimum_lattice_thermal_conductivity_W_per_m_K": 0.51}, "ground_state": {"method": "r²SCAN", "program": "dft", "energy_above_hull_meV_per_atom": 30, "magnetic_order": "none"}, "notes_on_the_results": {"notes": ["The crystal is so anisotropic that its polycrystal's moduli are only a rough guide.", "The remaining notes are on the crystal's structure and ground state.", "Another structure of this formula, one built by analogy in space group P-1, lies 24 meV per atom below the crystal."]}, "run_times": {"this_property": ["r²SCAN relaxation in a fixed cell for the elastic constants, 9 runs (18 atoms, 4×4×4 k-mesh): from 9 s (2 steps) to 28 s (7 steps) on 16 vCPUs (AMD EPYC), summing to 2.8 min."]}}